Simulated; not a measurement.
{"formula": "C16H24CoKO10", "space_group": "R3", "property": "band gap", "method": {"name": "HSE06, without phonons or spin–orbit coupling, but for the values that name the coupling", "program": "dft", "known_error": "In our tests on crystals of molecules or rare-gas atoms, HSE06's gap was 2 to 4.6 eV narrower than our G₀W₀'s and 3.8 narrower than one measured band gap, though 0.3 above one edge of absorption."}, "notes": ["If this gap lies between the filled and the empty d levels of Co, HSE06 may overstate it, since in pyrite it sets such levels over 1 eV farther apart than GW does (Zhang and Jiang, 2021, Front. Chem. 9, 747972).", "Coordinates of k are in the reciprocal axes of the conventional cell."], "structure": {"cell": {"a": 13.643, "c": 9.674}, "sites": [["K", "3a", 0, 0, 0.009], ["Co", "3a", 0, 0, 0.4154], ["H", "9b", 0.0143, 0.6571, 0.2643], ["H", "9b", 0.0006, 0.7625, 0.8133], ["H", "9b", 0.0257, 0.3485, 0.9976], ["H", "9b", 0.0126, 0.5474, 0.759], ["H", "9b", 0.0596, 0.5083, 0.3247], ["H", "9b", 0.0865, 0.4163, 0.7957], ["H", "9b", 0.1407, 0.3609, 0.5101], ["H", "9b", 0.1759, 0.788, 0.9308], ["C", "3a", 0, 0, 0.596], ["C", "9b", 0.0022, 0.7424, 0.923], ["C", "9b", 0.0265, 0.5474, 0.6474], ["C", "9b", 0.063, 0.9237, 0.3579], ["C", "9b", 0.0743, 0.405, 0.6836], ["C", "9b", 0.146, 0.361, 0.6231], ["O", "3a", 0, 0, 0.7159], ["O", "9b", 0.0717, 0.2277, 0.9534], ["O", "9b", 0.101, 0.5618, 0.9864], ["O", "9b", 0.1723, 0.7398, 0.6653]], "relaxed_in": "r²SCAN+rVV10", "starting_structure": "a measured one from the Crystallography Open Database"}, "values": {"band_gap_eV": 5.58, "gap_type": "indirect, but nearly direct", "valence_top_at": "Γ", "conduction_bottom_at": "zone-boundary point k = (0.5, 0, 0.5)", "least_direct_gap_eV": 5.59, "least_direct_gap_at": "zone-boundary point k = (0.5, 0, 0.5)", "band_gap_with_spin_orbit_eV": 5.54}, "ground_state": {"method": "r²SCAN+rVV10", "program": "dft", "energy_above_hull_meV_per_atom": 235, "band_gap_eV": 4.61, "magnetic_order": "none"}, "notes_on_the_results": {"notes": ["The gap with spin–orbit coupling is HSE06's, less the 0.04 eV that the coupling takes from the gap in r²SCAN on this structure."]}, "run_times": {"this_property": ["HSE06 single point with band energies (52 atoms, 3×3×3 k-mesh, bands at 4 k-points): 97 s on 16 vCPUs (Intel Xeon).", "r²SCAN single point, 2 runs (52 atoms): 7 s (3×3×3 k-mesh) and 24 s (100 k-points) on 16 vCPUs.", "r²SCAN single point with band energies, 2 runs (52 atoms, 3×3×3 k-mesh): 14 s (bands at 31 k-points) and 19 s (bands at 48 k-points) on 16 vCPUs (AMD EPYC).", "r²SCAN+SOC single point with band energies (52 atoms, 3×3×3 k-mesh, with a search for the band edges over many further k-points): 2.6 min on 16 vCPUs (Intel Xeon).", "Together these used 85 vCPU-minutes.", "Of these, the runs added for a study of the band edges with spin–orbit coupling (methods run: r²SCAN, r²SCAN+SOC) used 59 vCPU-minutes.", "A calculation may also rest on runs that weren't added for it."]}}